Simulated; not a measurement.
{"formula": "KSr2Ta3O10", "space_group": "P4/mmm", "property": "electric field gradients and quadrupole couplings", "method": {"name": "r²SCAN", "program": "dft", "known_error": "In our tests on 74 crystals, 83 quadrupole couplings of various elements lay typically 10% from the measured ones, and within 25% four times in five, though small ones can be far off."}, "notes": ["The gradients are for atoms at rest. Vzz is the tensor's principal value of largest size. A coupling is the size of eQVzz/h, for the isotope's tabulated quadrupole moment Q (Stone, IAEA, INDC(NDS)-0833, 2021). A site's number counts its element's sites in the structure's order.", "Spin–orbit coupling is left out, which can move the gradients at and beside Ta. In our tests it moved some heavy elements' by next to nothing, and Bi's in Bi₂Se₃ by over half.", "The remaining notes are on the crystal's structure and ground state.", "The gap in r²SCAN is typically 20 to 30% too narrow, by our tests."], "structure": {"cell": {"a": 3.919, "c": 15.236}, "sites": [["K", "1a", 0, 0, 0], ["Sr", "2g", 0, 0, 0.353], ["Ta", "1d", 0.5, 0.5, 0.5], ["Ta", "2h", 0.5, 0.5, 0.2124], ["O", "2e", 0, 0.5, 0.5], ["O", "2h", 0.5, 0.5, 0.0961], ["O", "2h", 0.5, 0.5, 0.3714], ["O", "4i", 0, 0.5, 0.2398]], "relaxed_in": "r²SCAN", "starting_structure": "a calculated one, made by putting other elements into a structure from the Materials Project or the Crystallography Open Database and relaxing it with the learned potential PET-OMat"}, "values": {"sites": {"K": {"Vzz_1e21_V_per_m2": 0.95, "asymmetry": 0.0, "Vzz_axis": "along c", "isotope": "39K", "quadrupole_coupling_size_MHz": 1.38, "highest_NQR_line_MHz": 0.69}, "Sr": {"Vzz_1e21_V_per_m2": 2.05, "asymmetry": 0.0, "isotope": "87Sr", "quadrupole_coupling_size_MHz": 15.1, "highest_NQR_line_MHz": 2.52}, "Ta1": {"Vzz_1e21_V_per_m2": -12.5, "asymmetry": 0.0, "isotope": "181Ta", "quadrupole_coupling_size_MHz": 962, "highest_NQR_line_MHz": 206}, "Ta2": {"Vzz_1e21_V_per_m2": 4.34, "asymmetry": 0.0, "isotope": "181Ta", "quadrupole_coupling_size_MHz": 333, "highest_NQR_line_MHz": 71.3}, "O1": {"Vzz_1e21_V_per_m2": -1.36, "asymmetry": 0.17, "isotope": "17O", "quadrupole_coupling_size_MHz": 0.841, "highest_NQR_line_MHz": 0.251}, "O2": {"Vzz_1e21_V_per_m2": -3.95, "asymmetry": 0.0, "isotope": "17O", "quadrupole_coupling_size_MHz": 2.44, "highest_NQR_line_MHz": 0.733}, "O3": {"Vzz_1e21_V_per_m2": -0.027, "asymmetry": 0.0, "isotope": "17O", "quadrupole_coupling_size_MHz": 0.017, "highest_NQR_line_MHz": 0.005}, "O4": {"Vzz_1e21_V_per_m2": 3.5, "asymmetry": 0.52, "isotope": "17O", "quadrupole_coupling_size_MHz": 2.17, "highest_NQR_line_MHz": 0.62}}}, "ground_state": {"method": "r²SCAN", "program": "dft", "energy_above_hull_meV_per_atom": 32, "magnetic_order": "none"}, "run_times": {"this_property": ["r²SCAN single point with electric field gradients (16 atoms, 196 k-points): 19 s on 4 vCPUs (Intel Xeon)."]}}